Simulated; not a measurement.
{"formula": "AgVWO6", "space_group": "P-31c", "property": "infrared spectrum", "method": {"name": "r²SCAN, from the harmonic vibrations at Γ and the Born charges", "program": "dft", "known_error": "In our tests of r²SCAN on 200 measured infrared and Raman lines of 41 crystals, half of the frequencies were within 1.6% and nine in ten within 7%, soft ones worst, but no intensity was compared with a measurement."}, "notes": ["By symmetry, the optical modes are 3A1g + 8Eg, seen in Raman spectra alone; 5A2u + 9Eu, seen in infrared spectra alone; and 4A1u + 5A2g, seen in neither.", "Only a few kinds of bond are examined in naming a mode's motion, so it may also stretch others.", "The lines are at their harmonic, transverse frequencies, and a negative one is imaginary. Stability away from Γ wasn't calculated. Intensities are areas, averaged over directions and for a mole of the formula as it's written. A relative one has the largest as 100, and is null where symmetry forbids the line. Brackets give the direction of the field that is absorbed. Only the main shares of the kinetic energy are given.", "The values leave out spin–orbit coupling.", "The remaining notes are on the crystal's structure and ground state.", "r²SCAN puts Cu's and Ag's filled d levels too high, so such a compound's gap is typically 0.8 to 1.5 eV too narrow, and can close."], "caution": "Some of these results are doubtful; see the notes after them.", "values": {"infrared_active_lines": 14, "strongest_line_cm-1": null, "as_calculated_for_the_unstable_structure": {"strongest_line_cm-1": 160, "its_intensity_km_per_mol": 7162, "total_intensity_km_per_mol": 16768, "highest_polar_longitudinal_frequency_cm-1": 690, "lines": [{"frequency_cm-1": -199, "symmetry": "A2u (∥ c)", "relative_intensity": 0, "raman_active": false, "kinetic_energy": "V 62%, W 34%"}, {"frequency_cm-1": -197, "symmetry": "A2g", "relative_intensity": null, "raman_active": false, "kinetic_energy": "V 59%, W 36%"}, {"frequency_cm-1": 44, "symmetry": "Eg", "relative_intensity": null, "raman_active": true, "kinetic_energy": "W 56%, O 29%, V 15%"}, {"frequency_cm-1": 83, "symmetry": "A2g", "relative_intensity": null, "raman_active": false, "kinetic_energy": "W 52%, O 30%, V 18%"}, {"frequency_cm-1": 90, "symmetry": "Eu (⊥ c)", "relative_intensity": 0, "raman_active": false, "kinetic_energy": "Ag 95%"}, {"frequency_cm-1": 105, "symmetry": "A2u (∥ c)", "relative_intensity": 0, "raman_active": false, "kinetic_energy": "Ag 71%, O 19%"}, {"frequency_cm-1": 108, "symmetry": "A1u", "relative_intensity": null, "raman_active": false, "kinetic_energy": "Ag 100%"}, {"frequency_cm-1": 112, "symmetry": "Eu (⊥ c)", "relative_intensity": 0, "raman_active": false, "kinetic_energy": "Ag 74%, W 18%"}, {"frequency_cm-1": 160, "symmetry": "Eu (⊥ c)", "relative_intensity": 100, "raman_active": false, "kinetic_energy": "O 87%"}, {"frequency_cm-1": 165, "symmetry": "Eg", "relative_intensity": null, "raman_active": true, "kinetic_energy": "O 74%, W 18%", "motion": "stretches V–O and W–O"}, {"frequency_cm-1": 175, "symmetry": "Eu (⊥ c)", "relative_intensity": 61, "raman_active": false, "kinetic_energy": "O 85%"}, {"frequency_cm-1": 193, "symmetry": "Eg", "relative_intensity": null, "raman_active": true, "kinetic_energy": "O 99%"}, {"frequency_cm-1": 241, "symmetry": "A2u (∥ c)", "relative_intensity": 1, "raman_active": false, "kinetic_energy": "O 84%"}, {"frequency_cm-1": 251, "symmetry": "A2g", "relative_intensity": null, "raman_active": false, "kinetic_energy": "O 95%"}, {"frequency_cm-1": 258, "symmetry": "A1u", "relative_intensity": null, "raman_active": false, "kinetic_energy": "O 100%"}, {"frequency_cm-1": 267, "symmetry": "A1g", "relative_intensity": null, "raman_active": true, "kinetic_energy": "O 100%"}, {"frequency_cm-1": 294, "symmetry": "Eu (⊥ c)", "relative_intensity": 19, "raman_active": false, "kinetic_energy": "V 67%, W 21%"}, {"frequency_cm-1": 297, "symmetry": "Eg", "relative_intensity": null, "raman_active": true, "kinetic_energy": "V 67%, W 21%"}, {"frequency_cm-1": 412, "symmetry": "Eu (⊥ c)", "relative_intensity": 31, "raman_active": false, "kinetic_energy": "O 98%"}, {"frequency_cm-1": 420, "symmetry": "Eg", "relative_intensity": null, "raman_active": true, "kinetic_energy": "O 99%"}, {"frequency_cm-1": 457, "symmetry": "Eg", "relative_intensity": null, "raman_active": true, "kinetic_energy": "O 98%", "motion": "stretches V–O"}, {"frequency_cm-1": 459, "symmetry": "A2u (∥ c)", "relative_intensity": 3, "raman_active": false, "kinetic_energy": "O 97%", "motion": "stretches V–O"}, {"frequency_cm-1": 465, "symmetry": "A2g", "relative_intensity": null, "raman_active": false, "kinetic_energy": "O 99%", "motion": "stretches V–O"}, {"frequency_cm-1": 475, "symmetry": "Eu (⊥ c)", "relative_intensity": 0, "raman_active": false, "kinetic_energy": "O 98%", "motion": "stretches V–O"}, {"frequency_cm-1": 571, "symmetry": "Eg", "relative_intensity": null, "raman_active": true, "kinetic_energy": "O 98%", "motion": "stretches W–O"}, {"frequency_cm-1": 586, "symmetry": "Eu (⊥ c)", "relative_intensity": 2, "raman_active": false, "kinetic_energy": "O 97%", "motion": "stretches W–O"}, {"frequency_cm-1": 597, "symmetry": "A2u (∥ c)", "relative_intensity": 14, "raman_active": false, "kinetic_energy": "O 75%, V 17%", "motion": "stretches W–O"}, {"frequency_cm-1": 662, "symmetry": "A2g", "relative_intensity": null, "raman_active": false, "kinetic_energy": "O 71%, V 20%", "motion": "stretches W–O and V–O"}, {"frequency_cm-1": 666, "symmetry": "A1u", "relative_intensity": null, "raman_active": false, "kinetic_energy": "O 100%", "motion": "stretches V–O"}, {"frequency_cm-1": 667, "symmetry": "Eg", "relative_intensity": null, "raman_active": true, "kinetic_energy": "O 91%", "motion": "stretches W–O"}, {"frequency_cm-1": 669, "symmetry": "A1g", "relative_intensity": null, "raman_active": true, "kinetic_energy": "O 100%", "motion": "stretches V–O"}, {"frequency_cm-1": 680, "symmetry": "Eu (⊥ c)", "relative_intensity": 0, "raman_active": false, "kinetic_energy": "O 92%", "motion": "stretches W–O"}, {"frequency_cm-1": 797, "symmetry": "A1g", "relative_intensity": null, "raman_active": true, "kinetic_energy": "O 100%", "motion": "stretches W–O"}, {"frequency_cm-1": 797, "symmetry": "A1u", "relative_intensity": null, "raman_active": false, "kinetic_energy": "O 100%", "motion": "stretches W–O"}]}}, "structure": {"cell": {"a": 5.041, "c": 9.904}, "sites": [["Ag", "2b", 0, 0, 0], ["V", "2c", "1/3", "2/3", 0.25], ["W", "2d", "2/3", "1/3", 0.25], ["O", "12i", 0.0057, 0.3834, 0.1431]], "relaxed_in": "r²SCAN", "starting_structure": "a calculated one from the Alexandria database"}, "ground_state": {"method": "r²SCAN", "program": "dft", "energy_above_hull_meV_per_atom": 94, "magnetic_order": "none"}, "notes_on_the_results": {"notes": ["No line or strength counts as a value, since the structure is unstable.", "The Born charges, as means over directions and each element's atoms, are 1.13 for Ag, 7.59 for V, 7.80 for W and −2.75 for O. A line's dipole needn't follow from the mean Born charges, since their principal values run from 4.55 to 9.11 for V, from 3.67 to 9.86 for W and from −5.29 to −1.00 for O.", "An imaginary frequency means that in r²SCAN the crystal would distort along that vibration. Moving the atoms along the vibration at 199i cm⁻¹ would lower the space group to P31c."]}, "run_times": {"this_property": ["r²SCAN DFPT Γ-point phonons, permittivity and Born charges with their ground state (18 atoms, 144 k-points, further k-points of its own for the field's response): 2.5 min on 16 vCPUs (Intel Xeon)."]}}